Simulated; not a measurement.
{"formula": "Cs2KInBr6", "space_group": "P2_1/c", "property": "relaxed structure and formation energy", "method": {"name": "r²SCAN+rVV10", "program": "dft"}, "notes": ["A learned potential took the relaxation's first steps, and DFT finished it. No distortion of lower symmetry was looked for, except any that an order of spins or orbitals brings, so the crystal may be unstable against one.", "The hull is built from a list of measured and predicted phases of these elements, in the same method. Most of those were relaxed by a learned potential and then loosely by DFT, which in a few left the potential's cell as it was.", "A label such as Br1 counts that element's sites, in the structure's order.", "The formation energy is relative to bcc Cs, bcc K, fcc In and solid Br₂.", "The gap of a halide in r²SCAN+rVV10 is typically 25 to 35% too narrow, by our tests."], "structure": {"cell": {"a": 8.05, "b": 8.047, "c": 14.041, "beta": 125.17}, "sites": [["Cs", "4e", 0.2598, 0.0423, 0.7503], ["K", "2a", 0, 0, 0], ["In", "2d", 0.5, 0, 0.5], ["Br", "4e", 0.2167, -0.0042, 0.2692], ["Br", "4e", 0.2612, 0.6919, 0.0298], ["Br", "4e", 0.3332, 0.2279, 0.0224]], "relaxed_in": "r²SCAN+rVV10", "before_relaxation": {"source": "a calculated one from the Alexandria database", "space_group": "P2_1/c", "cell": {"a": 8.218, "b": 8.374, "c": 14.281, "beta": 124.78}, "sites": [["Cs", "4e", 0.2643, 0.0499, 0.7513], ["K", "2a", 0, 0, 0], ["In", "2d", 0.5, 0, 0.5], ["Br", "4e", 0.2078, 0.0102, 0.2728], ["Br", "4e", 0.2669, 0.688, 0.0337], ["Br", "4e", 0.3485, 0.2335, 0.0344]]}}, "values": {"formation_energy_eV_per_atom": -1.663, "energy_above_hull_meV_per_atom": 17, "cohesive_energy_eV_per_atom": 3.06, "band_gap_eV": 3.23, "gap_is_direct": false, "least_direct_gap_eV": 3.26, "density_g_per_cm3": 4.02, "volume_Å3_per_atom": 37.18, "magnetic_order": "none", "dimensions_of_bonding": 3, "is_polar": false, "nearest_neighbours_Å": {"In–Br": 2.68, "K–Br": 3.11, "Cs–Br": 3.63}, "neighbours": {"Cs": "10 Br at 3.63 to 4.39 Å [2 more Br at 4.77 to 4.83 Å]", "K": "6 Br (2 at 3.11 and 4 at 3.12 Å) [KBr₆ octahedron]", "In": "6 Br at 2.68 Å [InBr₆ octahedron]", "Br1": "1 In at 2.68 Å, 1 K at 3.12 Å and 4 Cs (2 at 3.70 to 3.76 and 2 at 4.36 to 4.39 Å)", "Br2": "1 In at 2.68 Å, 1 K at 3.12 Å and 3 Cs (1 at 3.63, 1 at 3.91 and 1 at 3.94 Å)", "Br3": "1 In at 2.68 Å, 1 K at 3.11 Å and 3 Cs (1 at 3.69, 1 at 3.82 and 1 at 4.02 Å)"}, "lowest_mixture_of_other_formulas": [{"formula": "Cs3In2Br9", "space_group": "P6_3/mmc", "share_of_atoms": 0.467, "formation_energy_eV_per_atom": -1.537, "structure_is_from": "Alexandria"}, {"formula": "Cs3InBr6", "space_group": "P4_2/m", "share_of_atoms": 0.333, "formation_energy_eV_per_atom": -1.702, "structure_is_by_analogy": true}, {"formula": "KBr", "space_group": "Fm-3m", "share_of_atoms": 0.2, "formation_energy_eV_per_atom": -1.979, "structure_is_from": "the Materials Project"}], "energy_above_that_mixture_meV_per_atom": 17}, "notes_on_the_results": {"notes": ["Another structure of this formula, one from the Materials Project in space group Fm-3m, lies 6 meV per atom above the crystal.", "No moments survive from a start with parallel spins.", "The band gap is indirect, from the zone-boundary point k = (0.5, 0.5, −0.5) to Γ. The least direct gap lies at Γ. Here k is in the reciprocal axes of the conventional cell."], "on_the_method": {"known_error": "On compounds with a large volume per atom in our tests, it missed measured formation enthalpies by 0.06 eV per atom and volumes by 1.7% on average. Its competing phases and elements may have used any of our builds. Put on one zero, their energies agreed within 0.13 meV per atom in nine of ten, but about one magnetic run in fifty ended in another state."}}, "run_times": {"relaxation_and_ground_state": ["The learned potential PET-MAD, first guess at the structure, which DFT may not use (20 atoms): 12 s on 4 vCPUs (AMD EPYC).", "r²SCAN+rVV10 single point (20 atoms, 18 k-points, spin-polarised): 10 s on 16 vCPUs (Intel Xeon).", "r²SCAN+rVV10 relaxation, 2 runs (20 atoms): 16 s (60 k-points, 2 steps) and 19 s (18 k-points, 5 steps) on 16 vCPUs (Intel Xeon).", "r²SCAN+rVV10 single point with band energies, 2 runs (20 atoms, 18 k-points): 11 s (bands at 25 k-points) and 22 s (bands at 59 k-points) on 16 vCPUs (Intel Xeon).", "Together these used 22 vCPU-minutes."]}}